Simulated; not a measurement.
{"fragment": "CH3N(CH3)CH2CHN(CH3)CH3", "formula": "C6H15N2", "face": "NiAl(100)", "about": "Part of a network of reactions for the thermal atomic layer deposition of NiAl on itself. The slab was cut from the crystal at rev-vdW-DF2's lattice (a = 2.881 Å), and is 8.6 Å thick, with its lowest 57% of atoms held and Al outermost. In rev-vdW-DF2 its surface energy is 26% above that of the lowest face that was tried, (110), at chemical potentials midway between those of the film's equilibria with its two neighbouring solids. In rev-vdW-DF2's tests of this slab with Cl, CO and an adatom, a finer k-mesh than the energies' moved an energy of adsorption by up to 0.02 eV (1.4%), a wider cell (where the site was the same) by 0.007 eV (0.4%), and more held layers by 0.03 eV (1.9%), where the percentages are of those energies' mean size.", "method": "Plane-wave PAW DFT. rev-vdW-DF2 made the structures and vibrations, from starts that learned potentials proposed, and r²SCAN+rVV10, optB88-vdW and RPBE are single points on those structures. optB88-vdW is close kin to rev-vdW-DF2, so their agreement shows little, and RPBE has no dispersion, so it binds large fragments too weakly. A star marks what is adsorbed. Each fragment is alone in its cell on a clean face, where a film that grows is crowded and rough. Energies are electronic, with no zero-point energy unless they say so. The slab is Al48Ni36, with its lowest 48 atoms held, in a cell of 1.00 nm² by 25 Å, with a dipole correction. Its k-mesh is 2×2 shifted for structures and 3×3 shifted for energies, which are extrapolated from a Gaussian smearing of 0.2 eV. Each energy had a search for lower electronic states. rev-vdW-DF2's also tested for a magnet, and the other methods have spin only where it found one. Free molecules and solids were relaxed in rev-vdW-DF2 too, in cells and meshes of their own, and each method has one cutoff for them and the slab. Atoms count as bonded within 1.22 times the sum of their covalent radii plus 0.1 Å, and hollows of different stacking aren't told apart. Wavenumbers are with the slab held still, so by the reduced mass the stretch of a bond to one of its atoms is too low, by up to about half where that atom is much the lighter.", "search": "The learned potential PET-MAD relaxed 112 starts, which were made by docking it at random sites. It then tried 96 changes to the lowest. Another learned potential relaxed 144 more starts. DFT relaxed 2 of the proposed structures.", "known_errors": ["Against 9 binding energies of H, O and small molecules on Ru, Rh and Ir, derived from measurements, the mean absolute error was 0.33 eV (29% of the mean size) in rev-vdW-DF2, 0.49 (43%) in r²SCAN+rVV10, 0.33 (29%) in optB88-vdW and 0.29 (25%) in RPBE. In rev-vdW-DF2, all of them were too strong. RPBE's error is mostly that of NH₃ and two alkanes, which it binds too weakly or not at all. In rev-vdW-DF2, 7 differences between them of over 0.2 eV (0.61 on average) were 25% off, and 100% had the right sign. So rev-vdW-DF2 missed our pass mark (0.2 eV and 25%, with differences under 50% off and 85% right in sign). Trends between faces are barely tested. No measured case had a halogen, a precursor or a large ligand, or was on Mo or a compound.", "A random 75 early fragments were searched again, about three times as hard and from another seed. In rev-vdW-DF2 that found a state over 0.1 eV lower (3% of a mean formation energy) in 6 of them, by at most 0.8 eV. The larger ones among them had had about 50 to 65 starts on PET-MAD, where later ones have 112."], "first_starts_that_became_something_else_on_PET-MAD": {"CH3N(CH3)CHCHN(CH3)CH3* + H*": 1}, "formation_energy_eV": {"reaction": "6 CH4(g) + 2 NH3(g) → CH3N(CH3)CH2CHN(CH3)CH3* + 7.5 H2(g)", "rev-vdW-DF2": 3.84, "r²SCAN+rVV10": 4.41, "optB88-vdW": 3.71, "RPBE": 6.9, "range": "3.19 eV, 68% of their mean size (0.70 eV without RPBE)", "signs": "agree"}, "in_rev-vdW-DF2": {"bonded": "N to 1 Al (×2); C to 1 Al", "bonds_to_the_slab_Å": {"N5–Al(s)": [2.12], "C10–Al(s)": [2.16], "N15–Al(s)": [2.17]}, "own_bonds_Å": {"C1–N5": 1.48, "N5–C6": 1.5, "N5–C10": 1.55, "C10–C12": 1.53, "C12–N15": 1.49, "N15–C16": 1.49, "N15–C20": 1.48}, "bader_charge_e": -1.07, "bader_charges_e": {"C1": 0.27, "N5": -1.1, "C6": 0.27, "C10": -0.3, "C12": 0.28, "N15": -1.11, "C16": 0.26, "C20": 0.27}, "work_function_eV": {"clean": 4.22, "with_it": 2.67}, "largest_move_of_a_slab_atom_Å": 0.2, "wavenumbers_cm-1": "84 101 109 156 181 199 211 225 241 295 302 322 336 348 355 412 459 471 498 521 561 758 849 883 906 960 987 1000 1047 1067 1079 1083 1115 1150 1159 1173 1191 1217 1295 1318 1359 1375 1380 1398 1407 1414 1418 1419 1423 1431 1438 1441 1445 1465 2844 2879 2890 2892 2899 2905 2915 2959 2969 2978 2987 2996 3009 3014 3020", "poses_and_their_eV_above_it_on_the_structures_mesh": [["N to 1 Al (×2); C to 1 Al", 0.0], ["N to 1 Al (×2); C to 1 Al", 0.06]], "structure_Å": "C1 0.00 0.00 2.65; H2 0.36 -0.91 2.14; H3 0.21 -0.09 3.73; H4 -1.09 0.10 2.49; N5 0.70 1.19 2.11; C6 0.23 2.32 2.97; H7 0.58 3.29 2.59; H8 0.55 2.18 4.02; H9 -0.87 2.34 2.92; C10 2.21 0.88 2.13; H11 2.35 0.10 2.90; C12 2.93 2.14 2.61; H13 2.87 2.26 3.71; H14 2.46 3.03 2.16; N15 4.37 2.27 2.24; C16 4.88 3.51 2.87; H17 5.94 3.63 2.61; H18 4.77 3.44 3.96; H19 4.32 4.38 2.49; C20 5.12 1.13 2.82; H21 4.78 0.18 2.39; H22 4.98 1.12 3.92; H23 6.19 1.24 2.59; Al(s) 0.35 1.63 0.06; Al(s) 2.72 0.10 0.18; Al(s) 4.40 2.43 0.08"}, "run_times": ["a search for a fragment's poses with the learned potential PET-MAD (107 atoms): 914 s on 16 vCPUs (Intel Xeon).", "relaxations with a learned potential, and not DFT (107 atoms): 25 s on one shared H100.", "rev-vdW-DF2 relaxation of a slab, 3 runs (84 to 107 atoms): 53 to 102 s each on 16 vCPUs (AMD EPYC, Intel Xeon).", "rev-vdW-DF2 single point on a slab, with a search for lower electronic states, 3 runs (84 to 107 atoms): 25 to 516 s each on 16 vCPUs (AMD EPYC, Intel Xeon).", "r²SCAN+rVV10 single point on a slab, with a search for lower electronic states, 2 runs (84 to 107 atoms): 214 to 377 s each on 16 vCPUs (Intel Xeon).", "optB88-vdW single point on a slab, with a search for lower electronic states, 2 runs (84 to 107 atoms): 36 to 37 s each on 16 vCPUs (AMD EPYC).", "RPBE single point on a slab, with a search for lower electronic states, 2 runs (84 to 107 atoms): 58 to 67 s each on 16 vCPUs (Intel Xeon).", "rev-vdW-DF2 force constants of an adsorbate by finite differences in the DFT code, 4 runs (107 atoms): 415 to 975 s each on 16 vCPUs (AMD EPYC, Intel Xeon)."]}